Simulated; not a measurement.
{"formula": "Nb2Mo8Ga", "space_group": "C2/m", "property": "orbital make-up of the electronic states", "method": {"name": "r²SCAN, with Löwdin's projections of the states", "program": "our DFT code", "known_error": "In our tests on 61 crystals, our DFT code and VASP agreed within 0.05 eV on a centre and 1 point on a share nine times in ten, but another choice of orbitals often changes a share by 10 to 60% of itself, and typically moves a centre by 0.1 eV, or by 0.3 for an early metal's d and 0.7 for a metal's p."}, "notes": ["Our DFT code projects the states on free atoms' orbitals, made orthogonal by Löwdin's method, and our own script averages over energy, so counts and shares are approximate.", "A shell's centre is the mean energy of the middle 80% of its filled states, over all its element's atoms, and its marks are the means around their 10% and 90% points. Its count includes its share of the bonds, so a formally empty shell has one too.", "Energies are from the Fermi level, and states are counted down to −17 eV. A shell may have gaps between its marks, so its centre is a mean and needn't be a level. Weight in a distant band can pull a mark far out, and the centre too.", "Densities of states are of both spins, and are converged to about 5%, except beside narrow peaks and in dips. Those at the Fermi level are averaged over about 0.1 eV, so beside a steep edge they take in its tail.", "The rest of the states lies in shells that aren't named, such as most elements' outer s, or in no orbital, as between the atoms. Most metals' empty p shells aren't projected on, so their neighbours' counts and shares take in part of that weight."], "structure": {"cell": {"a": 16.092, "b": 3.19, "c": 7.075, "beta": 105.15}, "sites": [["Nb", "4i", 0.2746, 0, 0.358], ["Mo", "4i", 0.0884, 0, 0.4434], ["Mo", "4i", 0.1761, 0, 0.9103], ["Mo", "4i", 0.3618, 0, 0.82], ["Mo", "4i", 0.4554, 0, 0.2786], ["Ga", "2a", 0, 0, 0]], "relaxed_in": "r²SCAN", "starting_structure": "a calculated one from the Alexandria database"}, "values": {"filled_shells": {"Nb 4d": {"electrons_per_atom": 4.1, "centre_eV": -2.38, "lower_mark_eV": -4.2, "upper_mark_eV": -0.7}, "Mo 4d": {"electrons_per_atom": 5.2, "centre_eV": -2.58, "lower_mark_eV": -4.4, "upper_mark_eV": -0.8}, "Ga 4s": {"electrons_per_atom": 1.1, "centre_eV": -7.34, "lower_mark_eV": -8.7, "upper_mark_eV": -2.8}, "Ga 4p": {"electrons_per_atom": 2.3, "centre_eV": -3.36, "lower_mark_eV": -5.7, "upper_mark_eV": -1.0}}, "states_at_the_fermi_level_per_eV_per_atom": 0.64, "mean_states_per_eV_per_atom_in_ranges_from_the_fermi_level": {"−1.5 to 0 eV": 0.85, "−0.3 to 0 eV": 0.65, "0 to 0.3 eV": 0.68, "0 to 1.5 eV": 0.69}, "shares_at_the_fermi_level_percent": {"Mo 4d": 68, "Nb 4d": 15, "Ga 4p": 4, "the rest": 13}, "states_at_the_fermi_level_per_eV_per_atom_of_its_element": {"Nb 4d": 0.54, "Mo 4d": 0.6, "Ga 4s": 0.022, "Ga 4p": 0.27}}, "ground_state": {"method": "r²SCAN", "program": "our DFT code", "energy_above_hull_meV_per_atom": 96, "magnetic_order": "none"}, "notes_on_the_results": {"notes": ["Within 1.5 eV of the Fermi level the density of states, per eV and atom and averaged over about 0.1 eV, is highest (1.18) at −1.45 eV. Within 1.5 eV of the Fermi level it is lowest (0.53) at +0.65 eV."]}, "run_times": {"this_property": ["Our DFT code, r²SCAN single point with density of states (11 atoms, 605 k-points, 4,410-point k-mesh for the density of states): 2.2 min on 16 vCPUs (Intel Xeon)."]}}